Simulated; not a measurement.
{"material": "amorphous SiO₂/largely crystalline HfO₂ with an oxide layer of 50% C and 50% Dy", "family": "dipole layers between amorphous silica and largely crystalline hafnia", "design": {"dopant": "Dy", "codopant": "C", "share": 50}, "added_cations_1e14_per_cm2": {"C": 3.63, "Dy": 3.63}, "method": "Learned potentials made this structure. NEP89 quenched the two films, and PET-MAD relaxed them, and then, with every mass set to 25 u, melted the middle of the stack at 5000 K, held it at 3200 K for 4.5 ps, cooled it to 1400 K in 9 ps and then to 100 K, and relaxed it. r²SCAN in our DFT code at 500 eV (PAW, Γ point, dipole correction) then relaxed it for up to 12 steps, towards 0.12 eV/Å. Atoms tagged 0 stayed where the potentials put them, and those tagged 2 moved as one body. The undoped stacks' and crystalline oxides' values were calculated beforehand in our DFT code, with the same PAW files. A threshold shift is the vacuum step of a blank, which is the same stack with a layer of HfO₂, less this stack's. The learned potential is poor for open 4f shells, so it melted Y in place of Dy, and only the DFT relaxation tells the two apart. There Dy is trivalent, with its 4f electrons held in the core, so their levels are left out of the gap. In trials with C alone, no chain of bonds joined the silica to the hafnia in 12 of 16 cells. The shift of such a cell is that of two separate faces with the oxide between them, and not of a bonded gate stack. About half of the carbon was free CO₂.", "check_against_measurements": "This method missed its check: for six elements, differences between mean shifts were 0.32 V off, where 0.25 was allowed and predicting no change gives 0.44. That supports a large change's direction, and not its size. The other quantities are unchecked. No measured shift was compared for C. Measured with Dy alone, in other stacks: about −0.25 V from a 1 nm cap, of which an unknown share reached the interface (Van Elshocht et al., Journal of Vacuum Science and Technology B 27, 209, 2009).", "limits": "There is no silicon channel, gate metal or fixed charge, and the layer was put at the interface by hand. The potentials have no explicit long-range electrostatics. PET-MAD's energies favour large dipoles more than r²SCAN's do, so it probably exaggerates differences between layers. The slab's free faces can set its gap. The melt's height is fixed by an assumed volume for each oxide, which the added thickness mostly repeats.", "note": "This is one small glass. Its step scatters from glass to glass by 0.6 to 1.2 V, depending on the layer, so only the mean of many is a prediction. A state's shares are as our DFT code divides it among the atoms, and another division would give other shares.", "caution": "Some of these results are doubtful; see the notes after them.", "zero_of_the_shifts": "The blank only adds HfO₂ to HfO₂, which should shift nothing, yet its vacuum step lies 0.26 ± 0.05 V from that of the stack with no layer, for an unknown cause. So the zero of these shifts is unsure by about that much, and those from the blank were mostly more negative than the measured ones.", "threshold_shift_of_all_cells_V": {"mean": -0.302, "standard_error": 0.087, "cells": 124, "mean_from_the_stack_with_no_layer": -0.033}, "r2SCAN": {"vacuum_step_hafnia_less_silica_eV": -0.865, "slab_gap_eV": 4.591, "highest_filled_state_shares": {"Si": 0.0, "O": 0.96, "Hf": 0.04, "C": 0.0, "Dy": 0.0}, "lowest_empty_state_shares": {"Si": 0.0, "O": 0.4, "Hf": 0.6, "C": 0.0, "Dy": 0.0}, "threshold_shift_V": -1.11, "largest_force_left_eV_per_angstrom": 0.478, "dopants": {"C": {"effective_coordination_number": 2.46, "oxygen_bond_angstrom": 1.221, "share_of_its_oxygens_on_Si": 0.0, "share_of_its_oxygens_on_Hf": 0.4}, "Dy": {"effective_coordination_number": 5.74, "oxygen_bond_angstrom": 2.272, "share_of_its_oxygens_on_Si": 0.2, "share_of_its_oxygens_on_Hf": 0.65}}, "Si_O_Si_bridges": 46, "oxygens_on_one_Si": 4, "O_O_bonds": 0}, "structure_from_the_learned_potentials": {"cell_angstrom": [10.5, 10.5, 30.0], "elements": "Si Si O O O Si O Si Si O O Si O O Si O O O O O O Si O O Si Si Si Si O O O Si O O O O Si O Si O O O O O Si O O O Si O O Si O Si O O Si O O O Si O Si O O O O O Si O Si O O O O Hf O Hf O Hf O O Hf O Hf Hf O O Hf O O O Hf O Hf O Hf O O O Hf O Hf O Hf Hf O Hf O O O O O O O O O O O O Hf O O O O Hf Hf O O Hf O O O Hf Hf Hf O Hf O O Hf O O O C O C O O O O O O O O Dy Dy O O O Dy C Dy C O O", "tags": "0110110001000111101101101011110110011101111111001001001110100000110001002121111122221222211212122111112211122121112121212212121212222122211122111111111111111111111111", "positions_angstrom": [[5.265, 9.789, 6.412], [7.641, 5.701, 9.491], [1.156, 6.324, 13.818], [4.364, 3.748, 6.817], [8.611, 4.963, 10.57], [0.882, 4.801, 13.304], [2.082, 4.79, 7.467], [4.171, 7.804, 8.425], [0.012, 1.104, 7.139], [3.637, 9.898, 12.113], [4.382, 6.175, 8.145], [0.307, 8.926, 6.147], [2.952, 1.602, 7.622], [9.751, 1.872, 13.588], [9.383, 8.86, 11.491], [7.774, 3.581, 13.976], [6.941, 5.96, 12.977], [5.263, 8.869, 7.789], [9.961, 2.582, 11.033], [9.535, 10.49, 11.671], [6.665, 4.502, 8.938], [3.958, 8.381, 11.587], [1.785, 2.932, 9.358], [0.81, 10.486, 6.251], [10.271, 1.387, 12.12], [8.231, 9.89, 6.384], [1.437, 7.74, 13.067], [6.802, 7.23, 11.969], [2.132, 3.861, 13.56], [1.388, 1.059, 12.212], [0.596, 0.721, 8.637], [6.617, 4.716, 13.978], [9.114, 2.661, 16.157], [3.448, 6.298, 5.776], [4.139, 8.991, 5.486], [8.023, 8.288, 12.196], [2.916, 0.788, 11.727], [6.297, 2.772, 11.218], [2.056, 1.378, 8.955], [2.739, 7.481, 12.135], [9.342, 8.379, 9.943], [1.705, 8.902, 14.13], [6.79, 6.736, 10.413], [5.229, 3.953, 13.43], [10.02, 4.16, 10.564], [3.879, 1.978, 12.33], [1.498, 8.148, 5.356], [10.365, 4.466, 8.944], [9.198, 3.059, 14.61], [6.758, 9.815, 5.726], [2.825, 8.132, 7.567], [5.75, 3.501, 9.823], [8.307, 6.558, 8.237], [2.994, 7.885, 5.959], [4.022, 8.162, 9.981], [2.896, 0.676, 10.108], [4.901, 3.215, 12.018], [8.932, 0.849, 6.776], [0.162, 8.149, 12.16], [9.318, 9.075, 5.458], [3.603, 5.219, 7.037], [0.397, 2.699, 7.028], [4.455, 2.186, 7.424], [5.073, 0.924, 6.586], [4.471, 4.133, 10.698], [0.42, 4.854, 11.735], [5.297, 2.321, 8.822], [10.45, 8.149, 7.566], [1.056, 3.74, 8.137], [5.379, 7.958, 12.232], [9.045, 8.014, 8.395], [8.076, 9.159, 7.817], [2.057, 5.729, 24.584], [1.828, 1.039, 15.554], [9.053, 5.729, 24.581], [1.074, 9.783, 15.749], [6.394, 5.254, 15.48], [3.729, 5.986, 20.531], [10.237, 4.345, 14.419], [7.352, 0.825, 20.414], [9.046, 2.919, 24.64], [2.052, 0.478, 24.59], [0.304, 1.77, 24.218], [0.308, 0.517, 22.634], [0.266, 0.703, 20.566], [9.06, 9.608, 23.121], [9.058, 0.48, 24.592], [0.303, 3.243, 22.832], [3.805, 7.018, 24.216], [3.331, 6.436, 16.499], [5.486, 7.133, 20.534], [5.554, 8.168, 24.643], [7.344, 5.906, 20.507], [5.55, 0.478, 24.577], [7.241, 6.147, 17.05], [7.313, 0.511, 22.634], [2.056, 4.356, 23.113], [8.844, 4.598, 20.87], [2.192, 4.53, 20.876], [9.214, 1.816, 20.053], [5.53, 3.294, 19.405], [5.595, 9.866, 20.937], [9.05, 4.354, 23.114], [7.291, 5.765, 22.634], [9.069, 8.56, 19.403], [3.806, 0.701, 20.426], [3.964, 4.661, 18.988], [5.548, 4.358, 23.117], [2.057, 2.921, 24.641], [7.444, 7.314, 18.819], [2.055, 8.171, 24.642], [0.211, 7.324, 18.7], [3.898, 9.701, 19.057], [1.846, 1.842, 20.105], [7.309, 8.489, 22.831], [9.011, 9.901, 21.013], [5.55, 5.726, 24.595], [2.084, 9.92, 20.938], [3.793, 0.509, 22.629], [5.626, 4.606, 21.003], [5.556, 9.6, 23.113], [5.548, 2.919, 24.641], [8.961, 7.22, 20.82], [3.806, 8.485, 22.823], [2.015, 8.975, 17.188], [3.8, 1.769, 24.21], [2.309, 3.48, 18.93], [3.802, 3.233, 22.816], [0.419, 4.344, 18.748], [7.304, 7.018, 24.218], [0.308, 8.489, 22.821], [0.309, 5.766, 22.629], [7.298, 3.239, 22.822], [1.945, 8.658, 19.159], [0.308, 7.022, 24.212], [2.057, 9.607, 23.115], [3.809, 5.762, 22.632], [5.656, 8.639, 19.264], [2.128, 3.85, 16.915], [5.548, 1.861, 20.849], [7.3, 1.772, 24.212], [9.06, 8.169, 24.644], [6.883, 10.466, 10.252], [3.958, 2.106, 18.847], [5.385, 0.473, 15.345], [7.346, 9.806, 19.03], [3.978, 6.931, 17.404], [9.467, 9.632, 16.053], [10.27, 7.606, 15.827], [0.207, 9.872, 19.071], [5.245, 7.315, 17.385], [2.132, 7.197, 20.63], [8.047, 1.695, 9.242], [8.08, 7.9, 16.218], [5.765, 9.896, 15.294], [8.84, 3.323, 18.255], [0.629, 5.71, 16.832], [6.927, 4.774, 18.661], [9.006, 5.332, 17.078], [5.002, 1.581, 15.399], [2.865, 2.802, 15.21], [7.47, 0.83, 9.753], [0.261, 5.834, 20.436], [9.256, 8.358, 16.029], [7.03, 2.104, 18.79], [3.437, 7.151, 18.605]]}, "structure_after_r2SCAN": {"cell_angstrom": [10.5, 10.5, 30.0], "elements": "Si Si O O O Si O Si Si O O Si O O Si O O O O O O Si O O Si Si Si Si O O O Si O O O O Si O Si O O O O O Si O O O Si O O Si O Si O O Si O O O Si O Si O O O O O Si O Si O O O O Hf O Hf O Hf O O Hf O Hf Hf O O Hf O O O Hf O Hf O Hf O O O Hf O Hf O Hf Hf O Hf O O O O O O O O O O O O Hf O O O O Hf Hf O O Hf O O O Hf Hf Hf O Hf O O Hf O O O C O C O O O O O O O O Dy Dy O O O Dy C Dy C O O", "tags": "0110110001000111101101101011110110011101111111001001001110100000110001002121111122221222211212122111112211122121112121212212121212222122211122111111111111111111111111", "positions_angstrom": [[5.265, 9.789, 6.412], [7.624, 5.715, 9.477], [1.19, 6.346, 13.779], [4.364, 3.748, 6.817], [8.585, 4.972, 10.556], [0.987, 4.835, 13.14], [2.082, 4.79, 7.467], [4.171, 7.804, 8.425], [0.012, 1.104, 7.139], [3.621, 9.859, 12.077], [4.382, 6.175, 8.145], [0.307, 8.926, 6.147], [2.952, 1.602, 7.622], [9.773, 1.847, 13.511], [9.354, 8.826, 11.482], [7.844, 3.616, 13.87], [6.924, 5.888, 12.844], [5.263, 8.869, 7.789], [9.908, 2.587, 10.978], [9.498, 10.452, 11.664], [6.665, 4.502, 8.938], [3.953, 8.35, 11.57], [1.784, 2.93, 9.358], [0.81, 10.486, 6.251], [10.246, 1.368, 12.03], [8.231, 9.89, 6.384], [1.434, 7.759, 12.972], [6.773, 7.216, 11.927], [2.302, 3.976, 13.255], [1.356, 1.034, 12.076], [0.596, 0.721, 8.637], [6.616, 4.666, 13.864], [9.229, 2.759, 16.029], [3.448, 6.298, 5.776], [4.139, 8.991, 5.486], [7.998, 8.258, 12.187], [2.905, 0.739, 11.683], [6.296, 2.735, 11.184], [2.056, 1.378, 8.955], [2.72, 7.428, 12.045], [9.307, 8.387, 9.932], [1.704, 9.046, 13.862], [6.761, 6.768, 10.358], [5.237, 3.843, 13.384], [9.991, 4.168, 10.529], [3.872, 1.923, 12.287], [1.498, 8.148, 5.356], [10.365, 4.466, 8.944], [9.275, 3.094, 14.484], [6.758, 9.815, 5.726], [2.825, 8.132, 7.567], [5.756, 3.496, 9.809], [8.307, 6.558, 8.237], [2.994, 7.885, 5.959], [4.037, 8.163, 9.968], [2.93, 0.657, 10.065], [4.881, 3.154, 11.959], [8.932, 0.849, 6.776], [0.122, 8.056, 12.082], [9.318, 9.075, 5.458], [3.603, 5.219, 7.037], [0.397, 2.699, 7.028], [4.455, 2.186, 7.424], [5.073, 0.924, 6.586], [4.466, 4.112, 10.673], [0.435, 4.907, 11.618], [5.297, 2.321, 8.822], [10.45, 8.149, 7.566], [1.056, 3.74, 8.137], [5.354, 7.915, 12.24], [9.045, 8.014, 8.395], [8.076, 9.159, 7.817], [2.011, 6.104, 24.037], [1.985, 1.289, 15.125], [9.007, 6.104, 24.034], [1.041, 10.126, 15.339], [6.268, 5.24, 15.313], [3.705, 6.361, 19.996], [10.358, 4.333, 14.236], [7.294, 1.182, 19.898], [9.0, 3.294, 24.093], [2.006, 0.853, 24.043], [0.258, 2.145, 23.671], [0.262, 0.892, 22.088], [0.223, 1.07, 20.03], [9.014, 9.983, 22.574], [9.012, 0.855, 24.045], [0.257, 3.618, 22.285], [3.759, 7.394, 23.669], [3.247, 6.761, 16.026], [5.457, 7.521, 19.979], [5.508, 8.543, 24.096], [7.299, 6.312, 19.983], [5.504, 0.853, 24.03], [7.209, 6.46, 16.582], [7.267, 0.886, 22.087], [2.01, 4.731, 22.566], [8.806, 4.972, 20.28], [2.155, 4.912, 20.342], [9.159, 2.198, 19.624], [5.485, 3.663, 18.899], [5.545, 10.235, 20.382], [9.004, 4.729, 22.568], [7.245, 6.14, 22.087], [9.032, 8.947, 18.854], [3.759, 1.067, 19.886], [3.929, 5.038, 18.454], [5.502, 4.733, 22.57], [2.011, 3.296, 24.094], [7.413, 7.698, 18.263], [2.009, 8.546, 24.095], [0.172, 7.726, 18.2], [3.863, 10.101, 18.504], [1.805, 2.209, 19.581], [7.263, 8.864, 22.284], [8.984, 10.264, 20.467], [5.504, 6.101, 24.048], [2.038, 10.288, 20.396], [3.747, 0.884, 22.082], [5.566, 4.992, 20.476], [5.51, 9.975, 22.566], [5.502, 3.294, 24.094], [8.912, 7.602, 20.275], [3.76, 8.86, 22.277], [2.007, 9.295, 16.702], [3.754, 2.144, 23.663], [2.27, 3.852, 18.441], [3.756, 3.608, 22.269], [0.417, 4.753, 18.227], [7.258, 7.393, 23.671], [0.262, 8.864, 22.274], [0.263, 6.141, 22.082], [7.252, 3.614, 22.275], [1.89, 9.008, 18.656], [0.262, 7.397, 23.665], [2.011, 9.982, 22.568], [3.763, 6.137, 22.086], [5.604, 9.014, 18.688], [2.12, 4.137, 16.425], [5.483, 2.237, 20.336], [7.254, 2.147, 23.665], [9.014, 8.544, 24.097], [6.465, 10.224, 10.443], [3.922, 2.473, 18.308], [5.617, 0.903, 15.844], [7.3, 10.18, 18.511], [3.941, 7.268, 16.89], [9.393, 9.893, 15.627], [10.213, 7.882, 15.337], [0.171, 10.268, 18.512], [5.208, 7.623, 16.819], [2.1, 7.566, 20.117], [7.884, 1.206, 9.368], [8.003, 8.136, 15.586], [5.955, 10.314, 16.019], [8.816, 3.746, 17.958], [0.598, 5.942, 16.23], [6.902, 5.153, 18.214], [8.959, 5.626, 16.564], [5.269, 2.004, 15.645], [3.115, 3.018, 14.946], [7.172, 0.47, 9.906], [0.228, 6.234, 19.892], [9.188, 8.621, 15.511], [6.988, 2.473, 18.303], [3.449, 7.548, 18.102]]}, "notes_on_the_results": {"known_limit": "Where our DFT code holds a lanthanide's 4f shell in the core, it uses pslibrary's PAW files with an added f projector. That projector was set by agreement with VASP, so a repeat in VASP isn't wholly independent. "}, "run_times": ["melt and quench of 2 cells with the learned potential PET-MAD, 64 runs (166 atoms): 3,417 to 6,874 s each on 4 vCPUs (AMD EPYC, Intel Xeon).", "r²SCAN relaxation in our DFT code, 124 runs (166 atoms): 164 to 922 s each on 16 vCPUs (AMD EPYC, Intel Xeon).", "HSE06 single point in our DFT code, 4 runs (166 atoms): 474 to 797 s each on 16 vCPUs (AMD EPYC, Intel Xeon)."]}